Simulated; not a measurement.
{"property": "formation energy and charge levels of a defect in a 2D semiconductor or insulator", "host": "monolayer WS₂ (2H)", "formula": "WS2", "defect": "Cd on a site of S", "symbol": "Cd_S", "series": ["Atoms on a site of S, in monolayer WS₂, with what is put in changing", "Monolayers with Cd on the site of an anion, with the host changing"], "method": "Plane-wave PAW DFT in our DFT code, on a free-standing monolayer that repeats only in its plane, with no symmetry and no vibrations. r²SCAN+rVV10 made 78 rough relaxations in a cell of 48 sites at one k-point, from different sites, remade bonds, random moves and net spins, and from the lowest neutral shapes among 120 relaxations in a learned potential. The search had no starts from the learned potential PET-MAD. In 3,051 other cases its starts gave a neutral form over 0.1 eV (4% of a typical gap) below the other first starts' in 1.0%, and such a form of another defect in 2.4%. That test covered only neutral states. r²SCAN+rVV10 relaxed the lowest few at each charge in the main cell of 108 sites at Γ, and HSE06, which has no dispersion here, relaxed the lowest few of those, and each charge's shape at the next. r²SCAN+rVV10 also tried HSE06's lowest. rev-vdW-DF2 relaxed only r²SCAN+rVV10's lowest, or failing that HSE06's. Each of these three functionals has its own lattice, which is held. Forces were brought under 0.025 eV/Å. The charges from −2 to +2 were tried. The screened hybrid is a single point on HSE06's structure. It is r²SCAN with a share of exact exchange that follows the sheet's calculated screening, from 7% at short range to 100% at long range. Spin–orbit coupling is only in the values that name it, which are single points with any moment along the normal. Each listed charge's lowest state in the main cell was tested by our DFT code's search for lower electronic states. A charged cell is corrected to a lone defect by our own form of the dielectric-slab correction (after Komsa and others, Phys. Rev. X 4, 031044), with r²SCAN+rVV10's static polarisabilities and the far atoms' potentials. The large cell has 243 sites.", "lab_check_and_known_error": "This kind missed its lab check for levels, sites and ionisation energies, and passed it for the type of doping. The levels were measured by tunnelling in Mo and W dichalcogenides on substrates, while these sheets are free, and are themselves uncertain by 0.1 to 0.35 eV. With spin–orbit shifts added, HSE06's one-electron levels missed 21 measured depths by 0.30 eV on average (14% of the gap, against a mark of 10%), mostly by being shallower, and ordered 87% of clearly different pairs rightly. Its charge transition levels missed 12 by 0.29 eV (15%), the screened hybrid's by 0.27 (14%), and both ordered only 55% rightly. HSE06 had the measured type of doping in 24 of 26 cases, and the site, shape or spin in 10 of 14, some of them measured on thicker crystals, and two hosts' ionisation energies missed by 3% on average. Before doubtful measurements were set aside those were 25 of 29, 10 of 15 and, for three hosts, 6%. No formation energy was checked against a measurement. In r²SCAN+rVV10, and mostly in Mo and W dichalcogenides, a cell about twice as large moved formation energies and levels by 0.02 eV on average (under 1% of the mean energy or gap), though a shallow carrier's can move by 0.2. In that functional VASP repeated 49 formation energies to 0.02 eV on average (0.7% of their mean size), and 99 levels to under 0.01 eV (0.3% of the gap). In 59 cases from across this kind, a search with three times the starts found an HSE06 state that was over 0.1 eV lower (4% of a typical gap) at 10 of 195 charges, by up to 0.85 eV, though at none in a Mo or W dichalcogenide.", "definitions": "A defect counts as named while its guests stay near their sites and no other atom leaves its own by most of a bond. Other defects of the same atoms, such as swaps, weren't searched in full. Charge transition levels are thermodynamic, between the lowest shapes and spins found at each charge, and include the weakly screened energy of charging a sheet in vacuum. Of the band gaps, only the screened hybrid's and G₀W₀'s have that energy too, so a level just beyond another method's edge (a negative depth) can be inside a free sheet's gap. The screened hybrid's depths can be a few tenths of an eV too large, as its gap is mostly wider than G₀W₀'s and lacks spin–orbit coupling. A substrate or a dielectric would narrow the gap, and make donors and acceptors shallower. A carrier spreads over the cell if its mean weight on the outer half of the atoms is over 60% of that on all. A charge that is only such a carrier isn't counted, and a method that doesn't hold a charge has no value for its levels. A defect that is positive at mid-gap acts as a donor, and one that is negative as an acceptor, while a neutral one may still be a deep trap. There two charges are given where a level lies within 0.1 eV, and a neutral defect's spread carrier counts as given up. The screening length is 2π times the in-plane polarisability. One-electron levels are Kohn–Sham eigenvalues above that method's valence band, aligned by the far atoms with no charge correction. They're among the ten bands on either side of the last filled one, less those that spread over the cell. Without spin or spin–orbit coupling each holds two electrons. HSE06's solid reservoirs have r²SCAN+rVV10's cells, which are scaled to its own minimum unless they hold layers, chains or molecules. In a limit that is rich in one of the host's elements, the monolayer sets the other's, and no further compound is considered. A method in which the monolayer is unstable against its elements has no such limits. Heights count from the bent sheet, and nearest atoms are in Å from the defect's middle, with z along the normal. Moments are Hirshfeld's. A small v is a vacancy.", "notes": ["In HSE06 neutral Cd_S is metastable, since the neutral vacancy and a neutral adatom of Cd far from it, each from its own search, are together 0.20 eV lower. No barrier between them was calculated.", "In HSE06 the level to the charge +2 lies well inside the valence band, and isn't listed.", "In r²SCAN+rVV10 the level to the charge -2 lies well inside the conduction band, and isn't listed."], "host_values": {"lattice_constants_Å": {"HSE06": [3.159], "r²SCAN+rVV10": [3.17], "rev-vdW-DF2": [3.173]}, "bonds_in_HSE06_Å": {"W–S": [2.4]}, "band_gap_eV": {"HSE06": 2.36, "screened hybrid": 2.93, "r²SCAN+rVV10": 1.97, "rev-vdW-DF2": 1.86, "r²SCAN+rVV10 with spin–orbit coupling": 1.71, "G₀W₀ from r²SCAN, on HSE06's structure": 2.7}, "valence_band_from_the_vacuum_eV": {"HSE06": -6.11, "screened hybrid": -6.43, "r²SCAN+rVV10": -5.95, "rev-vdW-DF2": -5.93, "r²SCAN+rVV10 with spin–orbit coupling": -5.72}, "static_screening_length_in_r²SCAN+rVV10_Å": 37.7, "formation_energy_eV_per_formula_unit": {"HSE06": -2.74, "r²SCAN+rVV10": -2.55, "rev-vdW-DF2": -2.49}}, "formation_energy_when_neutral_eV": {"from hcp Cd and α-S": {"HSE06": 4.1, "r²SCAN+rVV10": 4.11, "rev-vdW-DF2": 3.97, "r²SCAN+rVV10 in the large cell": 4.11}, "on the two limits": "They are lower bounds, since a guest's own compounds with the host's elements may form first, which can raise them by several eV.", "W-rich, with Cd from hcp Cd": {"HSE06": 2.73, "r²SCAN+rVV10": 2.83, "rev-vdW-DF2": 2.72}, "S-rich, with Cd from hcp Cd": {"HSE06": 4.1, "r²SCAN+rVV10": 4.11, "rev-vdW-DF2": 3.97}}, "charge_with_the_Fermi_level_at_mid_gap": {"HSE06": "0", "screened hybrid": "0", "r²SCAN+rVV10": "0", "rev-vdW-DF2": "0"}, "charges_stable_within_the_gap": {"HSE06": [1, 0, -1], "screened hybrid": [1, 0, -1]}, "charge_transition_levels": [{"transition": "(+1/0)", "from_the_vacuum_eV": {"HSE06": -5.37, "screened hybrid": -5.41, "r²SCAN+rVV10": -5.41, "rev-vdW-DF2": -5.4, "r²SCAN+rVV10 with spin–orbit coupling": -5.39, "r²SCAN+rVV10 in the large cell": -5.41}, "above_the_valence_band_eV": {"HSE06": 0.74, "screened hybrid": 1.02, "r²SCAN+rVV10": 0.55, "rev-vdW-DF2": 0.53, "r²SCAN+rVV10 with spin–orbit coupling": 0.33, "r²SCAN+rVV10 in the large cell": 0.54}, "below_the_conduction_band_eV": {"HSE06": 1.62, "screened hybrid": 1.91, "r²SCAN+rVV10": 1.43, "rev-vdW-DF2": 1.33, "r²SCAN+rVV10 with spin–orbit coupling": 1.38, "r²SCAN+rVV10 in the large cell": 1.43}}, {"transition": "(0/-1)", "from_the_vacuum_eV": {"HSE06": -4.3, "screened hybrid": -4.32, "r²SCAN+rVV10": -4.32, "rev-vdW-DF2": -4.32, "r²SCAN+rVV10 with spin–orbit coupling": -4.3, "r²SCAN+rVV10 in the large cell": -4.33}, "above_the_valence_band_eV": {"HSE06": 1.81, "screened hybrid": 2.11, "r²SCAN+rVV10": 1.63, "rev-vdW-DF2": 1.61, "r²SCAN+rVV10 with spin–orbit coupling": 1.42, "r²SCAN+rVV10 in the large cell": 1.63}, "below_the_conduction_band_eV": {"HSE06": 0.55, "screened hybrid": 0.82, "r²SCAN+rVV10": 0.35, "rev-vdW-DF2": 0.25, "r²SCAN+rVV10 with spin–orbit coupling": 0.29, "r²SCAN+rVV10 in the large cell": 0.35}}], "agreement_of_the_methods": "HSE06, r²SCAN+rVV10 and rev-vdW-DF2 agree on the sign of the formation energy from the elements, and span 0.14 eV, or 3% of the largest. HSE06, screened hybrid, r²SCAN+rVV10 and rev-vdW-DF2 agree on its charge at mid-gap. From the vacuum, the 4 functionals' (+1/0) levels span 0.04 eV, or 2% of HSE06's gap. From the vacuum, the 4 functionals' (0/-1) levels span 0.02 eV, or 1% of HSE06's gap.", "states": [{"charge": 1, "method": "HSE06", "net_spin_μB": 1, "structure": "One Cd lies 1.13 Å outwards from a site of S, with 3 W at 3.25 Å.", "largest_moments_μB": ["Cd 0.65", "W 0.07", "W 0.07", "W 0.06"], "Bader_charges_e": ["Cd +0.43"], "one_electron_levels_in_the_gap_eV": {"HSE06": ["0.38: up, filled, 58% on Cd, 26% on W, 16% on S", "1.47 (×2): up, empty, 65% on W, 31% on S, 5% on Cd", "1.57 (×2): down, empty, 65% on W, 31% on S", "1.74: down, empty, 53% on Cd, 28% on W, 19% on S"], "r²SCAN+rVV10 with spin–orbit coupling": ["0.17: filled", "0.76: empty", "0.85: empty", "0.89: empty", "1.00: empty", "1.25: empty"]}, "charge_correction_eV": 0.83, "nearest_atoms": ["Cd 0.00 0.00 2.65", "W 0.00 -1.77 -0.08", "W 1.53 0.89 -0.08", "W -1.53 0.89 -0.08", "S -3.09 0.00 1.52", "S -1.55 -2.68 1.52", "S -1.54 2.68 1.52", "S 1.55 -2.68 1.52", "S 3.09 0.00 1.52", "S 1.54 2.68 1.52", "S 0.00 0.00 -1.66"], "next_states_found": [{"higher_by_eV": {"HSE06": 0.17}, "net_spin_μB": 1, "structure": "One Cd lies 0.66 Å outwards and 0.11 Å sideways from a site of S, with 3 W at 2.90 Å."}]}, {"charge": 0, "method": "HSE06", "net_spin_μB": 2, "structure": "One Cd lies 0.97 Å outwards and 0.05 Å sideways from a site of S, with 3 W at 3.09 and 3.16 (×2) Å.", "largest_moments_μB": ["Cd 0.67", "W 0.47", "W 0.45"], "Bader_charges_e": ["Cd +0.35"], "one_electron_levels_in_the_gap_eV": {"HSE06": ["0.72: up, filled, 59% on Cd, 25% on W, 17% on S", "0.81: up, filled, 65% on W, 31% on S, 5% on Cd", "1.77: up, empty, 64% on W, 29% on S, 7% on Cd", "1.95: down, empty, 61% on W, 28% on S, 10% on Cd", "2.00: down, empty, 63% on W, 32% on S, 5% on Cd", "2.20: down, empty, 40% on Cd, 38% on W, 22% on S"], "r²SCAN+rVV10 with spin–orbit coupling": ["0.47: filled", "0.63: filled", "1.14: empty", "1.24: empty", "1.38: empty", "1.64: empty"]}, "nearest_atoms": ["Cd 0.00 0.00 2.49", "W -0.01 -1.79 -0.03", "W -1.60 0.81 -0.10", "W 1.60 0.82 -0.11", "S -1.56 2.61 1.51", "S 1.56 2.61 1.51", "S 1.56 -2.72 1.53", "S -1.57 -2.72 1.54", "S 3.13 -0.06 1.52", "S -3.13 -0.06 1.52", "S 0.00 -0.04 -1.64"], "next_states_found": [{"higher_by_eV": {"HSE06": 0.23}, "net_spin_μB": 0, "structure": "One Cd lies 0.59 Å outwards and 0.12 Å sideways from a site of S, with 3 W at 2.80 and 2.87 (×2) Å."}]}, {"charge": -1, "method": "HSE06", "net_spin_μB": 3, "structure": "One Cd lies 0.86 Å outwards from a site of S, with 3 W at 3.06 Å.", "largest_moments_μB": ["Cd 0.73", "W 0.57", "W 0.57", "W 0.57"], "Bader_charges_e": ["Cd +0.26"], "one_electron_levels_in_the_gap_eV": {"HSE06": ["1.08 (×3): up, filled, 51% on W, 25% on S, 24% on Cd", "0.02: down, filled, 57% on W, 42% on S"], "r²SCAN+rVV10 with spin–orbit coupling": ["0.79: filled", "0.87: filled", "0.98: filled", "1.62: empty"]}, "charge_correction_eV": 0.8, "nearest_atoms": ["Cd 0.00 0.00 2.39", "W 0.00 -1.83 -0.08", "W -1.58 0.91 -0.08", "W 1.58 0.91 -0.08", "S -1.56 2.70 1.53", "S 1.56 -2.70 1.53", "S 3.12 0.00 1.53", "S 1.56 2.70 1.53", "S -3.12 0.00 1.53", "S -1.56 -2.70 1.53", "S 0.00 0.00 -1.60"], "next_states_found": [{"higher_by_eV": {"HSE06": 0.2}, "net_spin_μB": 1, "structure": "One Cd lies 0.87 Å outwards and 0.07 Å sideways from a site of S, with 3 W at 3.04 (×2) and 3.13 Å. Its moments are opposed (a broken-symmetry state), so this isn't a true gap between multiplets."}]}], "lowest_neutral_shapes_of_the_search": [{"method": "r²SCAN+rVV10, roughly, in the small cell", "above_the_lowest_eV": 0.0, "net_spin_μB": 2, "structure": "One Cd lies 0.92 Å outwards and 0.05 Å sideways from a site of S, with 3 W at 3.06 and 3.12 (×2) Å."}, {"method": "r²SCAN+rVV10, roughly, in the small cell", "above_the_lowest_eV": 0.24, "net_spin_μB": 0, "structure": "One Cd lies 0.57 Å outwards and 0.10 Å sideways from a site of S, with 3 W at 2.80 and 2.87 (×2) Å."}], "run_times": ["r²SCAN+rVV10 single point in our DFT code (48 atoms): 13 s on 4 vCPUs (AMD EPYC).", "r²SCAN+rVV10 rough relaxations of the search, up to eight in turn, in our DFT code, 18 runs (48 atoms): 62 to 1,532 s each on 4 vCPUs (AMD EPYC 9755).", "relaxations with a learned potential, and not DFT (48 atoms): 4 s on one shared H100.", "r²SCAN+rVV10 single point in our DFT code, 6 runs (108 atoms): 21 to 109 s each on 16 vCPUs (AMD EPYC, AMD EPYC 9755, Intel Xeon 6975P-C).", "r²SCAN+rVV10 relaxation in our DFT code, 11 runs (108 atoms): 69 to 338 s each on 16 vCPUs (AMD EPYC 9755, Intel Xeon 6975P-C).", "HSE06 single point in our DFT code (108 atoms): 15 s on one H200.", "HSE06 relaxation in our DFT code, 11 runs (108 atoms): 11 to 44 s each on one H100.", "HSE06 search for a lower electronic state in our DFT code, 5 runs (108 atoms): 32 to 75 s each on one H100.", "r²SCAN+rVV10 search for a lower electronic state in our DFT code, 5 runs (108 atoms): 228 to 1,209 s each on 16 vCPUs (AMD EPYC 9755, Intel Xeon 6975P-C).", "screened hybrid single point in our DFT code (108 atoms): 20 s on one H200.", "screened hybrid single point with a search for a lower electronic state in our DFT code, 4 runs (108 atoms): 49 to 79 s each on one H100.", "rev-vdW-DF2 single point in our DFT code (108 atoms): 19 s on 16 vCPUs (AMD EPYC).", "rev-vdW-DF2 relaxation with a search for a lower electronic state in our DFT code, 4 runs (108 atoms): 53 to 269 s each on 16 vCPUs (AMD EPYC 9755, Intel Xeon 6975P-C).", "r²SCAN+rVV10 spin–orbit single point in our DFT code (108 atoms): 9 s on one H200.", "r²SCAN+rVV10 spin–orbit single point with a search for a lower electronic state in our DFT code, 4 runs (108 atoms): 17 to 40 s each on one H100.", "r²SCAN+rVV10 single point in our DFT code (243 atoms): 12 s on one H100.", "r²SCAN+rVV10 relaxation in our DFT code, 4 runs (243 atoms): 17 to 24 s each on one H100."]}